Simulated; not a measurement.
{"title": "Solution and diffusion of O in amorphous Ru₅₀Ta₅₀", "host": "amorphous Ru₅₀Ta₅₀", "guest": "O", "method": "Plane-wave PAW DFT in VASP 6.6.1, as means over periodic cells of 100 to 120 atoms that learned potentials quenched. The learned potential PET-MAD-S 1.6 mapped the guest's sites and hops. r²SCAN chose among them, and relaxed the lowest site and the highest saddle. PBEsol and RPBE are single points on those structures, scaled to their own volumes of the host, and may themselves prefer others. The searches, relaxations and vibrations used 400 eV, the k-point (¼, ¼, ¼), Gaussian smearing of 0.15 eV and, for most elements, cheaper PAW files. The final single points used 500 eV, a shifted 2×2×2 mesh and smearing of 0.1 eV, extrapolated to none, with the files O_GW_new, Ru_pv, Ta_pv. Atoms were moved without spin. r²SCAN's final run was repeated from starting moments for the glass alone, and for another structure if that or a rough test of its own gained over 0.01 eV. The lower counts, and the other methods have no spin. r²SCAN favours moments, so a few μB in a cell needn't mean that the real glass is magnetic. The potential's own forces on the glass alone were subtracted from it, and we added weak springs against the glass's rearrangements, which it puts too low. Sites and tops were ranked by DFT's single points, less the potential's estimate of their further relaxation, and it also chose the steps of DFT's relaxations. The highest saddle was converged on DFT's forces, has a negative curvature along its mode, and was relaxed to both sides. The energies of the other sites and tops are r²SCAN's single points at structures that the potential relaxed, and so are too high, and can lie over the converged saddle. The chain's neighbours and jumps are all the potential's, and its sample of places is spread evenly over the potential's ranking.", "lab_check": "This sort of case hasn't been checked against measurements. For H in metallic glasses, the same calculation mostly gave barriers that were too high, by 30 to 80%, and too low a D.", "known_errors": "Six cells with H, O or F were repeated in r²SCAN in four ways: on a 3×3×3 mesh, at 600 eV with more exact PAW files, relaxed on the final settings, and in a second program (our DFT code). The activation energy of diffusion moved by at most 0.08 eV or 6%, and the solution energy by at most 0.03 eV or 14% for H, and 0.11 eV or 3% for O and F. The search can err by more. A harder map, from another seed, changed neither energy in three cells with H. In six with O or F it left the solution energy alone, and changed the activation energy by −7 to +3%, or once by −13% through a fall of the glass's own. In three with Cl it moved the solution energy by −0.9 to +0.2 eV (up to 70%), and the activation energy by −8 to +39%. Relaxing four more sites in DFT gave a lower total energy in 2 of 12 cells with O or F, by 8 and 24% of the activation energy, perhaps through falls of the glass's own. No other guest had these tests. They came before a further search, with the guest in each host atom's place, which a cell names if it had it. Between the cells of one glass, the activation energy of diffusion has a standard deviation of about 15%. The solution energy's is 0.06 eV for H in alloys and 0.2 eV in nitrides and carbides (of a typical 0.4 eV), 0.2 to 0.3 eV for N, O and F (about 10%), 0.3 to 0.4 eV for B, C and Cl (35 to 50%), and 0.2, 0.45 and 0.7 eV for He, S and Ar (about 20%). Br's is 0.7 eV, as large as its typical value. A smaller difference between two hosts may be chance.", "the_host": {"cells": "3 periodic cells with no surface, chosen from four or five for a low energy and no strong Bragg peak, though so small a cell can be partly ordered or demixed. Learned potentials quenched them from the melt (NEP89, under 1 GPa, at about 9 K/ps; PET-MAD-S 1.6 at about 60 and 70 K/ps). The learned PET-MAD-S 1.6 annealed each briefly and kept whichever of 550 or more local disturbances, swaps of unlike atoms among them, lowered it, and r²SCAN relaxed it to about zero stress, in our DFT code, which also gave its density and modulus. Such a glass can still settle further, and a deposited film can be more porous, less pure or crystalline.", "atoms_in_a_cell": {"Ru": 50, "Ta": 50}, "density_g_cm3": 14.5, "rough_bulk_modulus_GPa": 250.0}, "definitions": "The guest is one added, neutral atom in a cell of fixed size. No atom is taken out, so a slow reaction with the film could end lower. Its solution energy is that of the lowest site found, over the glass and one atom's share of triplet O₂ gas, in the same method. The activation energy of permeation is that of the highest saddle on the lowest chain of hops found that repeats without end, in whichever direction is easiest, from the same zero, and can be negative. That of diffusion is the difference of the two. Both are for a dilute guest that has found the lowest site, with no pores, surfaces or other guests, and none of the three includes vibrations. A chain restores the glass once in each period, so any easier way that leaves it changed, as by trading places with its atoms, is missed. Sites at which the potential shows that the glass has had a fall of its own aren't used. Where DFT still finds that the glass's moves at the site or the saddle lower it without the guest, that energy counts from the lower glass. The guest's own damage can hide such a fall, and none is taken out of the total energies of the chain and the other places. Vibrations are the guest's own, harmonic, with the host held, and at the saddle the two highest count. All three can be real there, since the unstable mode also moves the host. A zero-point term is to be added to its energy. D can be off by several orders of magnitude, and by most when cold. It's the chain's mean squared jump times the quantum harmonic rate from the lowest site over the highest saddle, with no tunnelling, no other sites filled and no other saddles. Its mean over the cells is geometric. A partial volume comes from the rise in pressure and the host's rough bulk modulus, and so does the estimated change at a relaxed volume, which isn't included in any value. Neighbours are at most 15% farther than the nearest atom, or 28% once each distance is divided by the sum of the two covalent radii. atoms_near gives the x, y and z from the guest, in Å, of the atoms within 3.4 Å. Charges are Bader's.", "means_over_the_cells": {"solution_energy_eV": {"r²SCAN": -3.44, "PBEsol": -3.31, "RPBE": -2.74}, "activation_energy_of_permeation_eV": {"r²SCAN": -1.71, "PBEsol": -1.69, "RPBE": -1.2}, "activation_energy_of_diffusion_eV": {"r²SCAN": 1.73, "PBEsol": 1.62, "RPBE": 1.55}, "zero-point_terms_eV": {"r²SCAN": {"solution_energy": 0.03, "activation_energy_of_permeation": 0.01, "activation_energy_of_diffusion": -0.02}}, "log10_of_D_in_m²_per_s": {"25 °C": {"r²SCAN": -35.8, "PBEsol": -34.0, "RPBE": -32.7, "spread": 3.0}, "100 °C": {"r²SCAN": -29.9, "PBEsol": -28.5, "RPBE": -27.5, "spread": 2.4}, "400 °C": {"r²SCAN": -19.5, "PBEsol": -18.7, "RPBE": -18.2, "spread": 1.3}}, "log10_of_the_ideal_gas's_pressure_in_bar_that_half_fills_the_lowest_site": {"25 °C": {"r²SCAN": -106.4, "PBEsol": -102.0, "RPBE": -83.0, "spread": 23.4}, "100 °C": {"r²SCAN": -83.1, "PBEsol": -79.6, "RPBE": -64.4, "spread": 18.7}, "400 °C": {"r²SCAN": -41.9, "PBEsol": -40.0, "RPBE": -31.6, "spread": 10.4}}}, "methods_agree_on_the_sign_of": {"solution_energy": true, "activation_energy_of_permeation": true}, "methods'_spread_as_a_%_of_the_activation_energy_of_diffusion": 10, "by_cell": {"cell 1": {"search": "On the potential, 220 starts, 100 shakes of the lower sites and 304 rough paths gave sites at 162 places over 1 Å apart, and 50 saddles. No saddles were found to join 5 of the paths that were refined, which count by their highest points. In its further search for the lowest site, 500 starts had the guest in a host atom's place, and that atom in a hole beside it.", "solution_energy_eV": {"r²SCAN": -3.4, "PBEsol": -3.22, "RPBE": -2.68}, "activation_energy_of_permeation_eV": {"r²SCAN": -1.47, "PBEsol": -1.49, "RPBE": -0.98}, "activation_energy_of_diffusion_eV": {"r²SCAN": 1.92, "PBEsol": 1.73, "RPBE": 1.69}, "r²SCAN": {"lowest_site": {"neighbours_Å": "Ta 2.10, Ta 2.11, Ta 2.11, Ta 2.12, Ru 2.39", "charge_e": -1.31, "cell's_moment_μB": {"with_the_guest": 0.0, "glass_alone": 0.0}, "wavenumbers_per_cm": "345, 417, 524", "partial_volume_Å³": 6.4, "estimated_change_at_a_relaxed_volume_eV": -0.06, "host's_largest_move_Å": "Ta 0.52", "without_the_guest": "the glass relaxes back", "atoms_near": "Ta 1.72 0.77 0.91; Ta -1.70 -1.23 -0.19; Ta -0.77 1.95 -0.26; Ta 0.89 -0.38 -1.88; Ru -0.52 -0.54 2.27; Ru 2.04 -1.84 0.66; Ru -3.12 0.93 -0.38; Ru 0.44 2.40 2.23"}, "highest_saddle": {"neighbours_Å": "Ta 2.01, Ta 2.05, Ru 2.11, Ru 2.29", "charge_e": -1.21, "cell's_moment_μB": {"with_the_guest": 0.0, "glass_alone": 0.0}, "wavenumbers_per_cm": "91, 343, 596", "partial_volume_Å³": 8.5, "estimated_change_at_a_relaxed_volume_eV": -0.09, "host's_largest_move_Å": "Ta 0.50", "without_the_guest": "the glass relaxes back", "atoms_near": "Ta -0.03 1.11 -1.67; Ta 0.86 -0.60 1.77; Ru -1.14 1.33 1.18; Ru -1.67 -1.11 -1.10; Ru 1.22 -1.60 -1.30; Ta 2.75 0.35 -0.57; Ta 1.13 2.53 1.21"}, "total_energies_over_the_lowest_site's_on_the_searches'_settings_eV": {"an_even_sample_of_the_places": [["1 Ru, 4 Ta", 0.99], ["1 Ru, 4 Ta", 1.24], ["1 Ru, 3 Ta", 1.16], ["2 Ru, 3 Ta", 1.44], ["2 Ru, 3 Ta", 1.69], ["2 Ru, 3 Ta", 1.77], ["2 Ru, 2 Ta", 2.25], ["3 Ru, 3 Ta", 2.0], ["2 Ru, 2 Ta", 2.26], ["3 Ru, 2 Ta", 2.92]], "one_period_of_the_chain": [{"from": "1 Ru, 4 Ta", "site_eV": 1.23, "jump_Å": 1.6, "through": "1 Ru, 2 Ta", "converged_saddle_eV": 1.87}, {"from": "2 Ru, 2 Ta", "site_eV": 1.86, "jump_Å": 1.4, "through": "2 Ru, 4 Ta", "top_eV": 2.07}, {"from": "2 Ru, 3 Ta", "site_eV": 1.45, "jump_Å": 0.8, "saddle": "none on the potential"}, {"from": "1 Ru, 3 Ta", "site_eV": 1.16, "jump_Å": 2.2, "saddle": "none on the potential"}, {"from": "4 Ta", "site_eV": 0.15, "jump_Å": 2.5, "through": "4 Ta", "top_eV": 1.95}, {"from": "1 Ru, 4 Ta", "site_eV": 1.17, "jump_Å": 1.3, "through": "4 Ta", "top_eV": 1.37}, {"from": "4 Ta", "site_eV": 1.0, "jump_Å": 1.1, "through": "5 Ta", "top_eV": 0.94}, {"from": "1 Ru, 4 Ta", "site_eV": 0.82, "jump_Å": 0.6, "through": "3 Ta", "top_eV": 0.91}, {"from": "1 Ru, 3 Ta", "site_eV": 0.86, "jump_Å": 1.1, "through": "3 Ta", "rough_path's_top_eV": 0.93}, {"from": "1 Ru, 4 Ta", "site_eV": 0.79, "jump_Å": 2.5, "through": "1 Ru, 3 Ta", "top_eV": 1.6}, {"from": "4 Ta", "site_eV": 0.12, "jump_Å": 1.6, "through": "4 Ta", "top_eV": 1.57}]}}}, "cell 2": {"search": "On the potential, 220 starts, 100 shakes of the lower sites and 369 rough paths gave sites at 153 places over 1 Å apart, and 38 saddles. No saddles were found to join 12 of the paths that were refined, which count by their highest points. In its further search for the lowest site, 500 starts had the guest in a host atom's place, and that atom in a hole beside it.", "solution_energy_eV": {"r²SCAN": -3.44, "PBEsol": -3.31, "RPBE": -2.73}, "activation_energy_of_permeation_eV": {"r²SCAN": -1.93, "PBEsol": -1.93, "RPBE": -1.39}, "activation_energy_of_diffusion_eV": {"r²SCAN": 1.51, "PBEsol": 1.38, "RPBE": 1.34}, "r²SCAN": {"lowest_site": {"neighbours_Å": "Ta 2.07, Ta 2.11, Ta 2.12, Ta 2.27, Ta 2.29", "charge_e": -1.38, "cell's_moment_μB": {"with_the_guest": 0.0, "glass_alone": 0.0}, "wavenumbers_per_cm": "323, 394, 545", "partial_volume_Å³": 7.2, "estimated_change_at_a_relaxed_volume_eV": -0.08, "host's_largest_move_Å": "Ta 0.41", "without_the_guest": "the glass relaxes back", "atoms_near": "Ta 0.68 1.51 -1.24; Ta -1.47 -0.77 1.30; Ta 1.51 -1.48 0.07; Ta -0.96 -0.99 -1.80; Ta 0.95 1.04 1.80; Ru 1.34 -1.23 2.74; Ta -1.29 2.85 1.13; Ru 1.47 -1.47 -2.63; Ta -2.85 1.41 -1.09"}, "highest_saddle": {"neighbours_Å": "Ta 2.00, Ta 2.00, Ta 2.02", "charge_e": -1.26, "cell's_moment_μB": {"with_the_guest": 0.0, "glass_alone": 0.0}, "wavenumbers_per_cm": "175i, 514, 639", "partial_volume_Å³": 7.4, "estimated_change_at_a_relaxed_volume_eV": -0.08, "host's_largest_move_Å": "Ta 0.41", "without_the_guest": "the glass relaxes back", "atoms_near": "Ta 1.11 0.72 1.49; Ta -1.54 -1.11 0.64; Ta -0.32 0.35 -1.96; Ru 1.35 -1.68 -0.87; Ta -2.05 1.74 0.13; Ru 0.61 2.77 -0.29; Ru 2.50 0.93 -1.32; Ta -1.03 -2.47 -1.66; Ru -1.83 0.63 2.58; Ta 0.73 -2.92 1.41"}, "total_energies_over_the_lowest_site's_on_the_searches'_settings_eV": {"an_even_sample_of_the_places": [["4 Ta", 0.47], ["1 Ru, 4 Ta", 0.9], ["2 Ru, 3 Ta", 1.12], ["2 Ru, 4 Ta", 1.23], ["3 Ru, 3 Ta", 1.74], ["2 Ru, 3 Ta", 1.75], ["3 Ru, 2 Ta", 2.11], ["3 Ru, 2 Ta", 2.64], ["3 Ru, 2 Ta", 2.48], ["2 Ru, 2 Ta", 3.04]], "one_period_of_the_chain": [{"from": "1 Ru, 4 Ta", "site_eV": 0.71, "jump_Å": 1.7, "through": "3 Ta", "converged_saddle_eV": 1.56}, {"from": "4 Ta", "site_eV": 0.62, "jump_Å": 1.9, "through": "5 Ta", "top_eV": 1.75}, {"from": "5 Ta", "site_eV": 0.94, "jump_Å": 1.5, "through": "4 Ta", "top_eV": 1.24}, {"from": "4 Ta", "site_eV": 0.39, "jump_Å": 1.3, "through": "1 Ru, 3 Ta", "top_eV": 1.52}, {"from": "1 Ru, 4 Ta", "site_eV": 1.43, "jump_Å": 0.5, "through": "1 Ru, 5 Ta", "top_eV": 1.33}, {"from": "1 Ru, 4 Ta", "site_eV": 1.25, "jump_Å": 1.9, "through": "1 Ru, 3 Ta", "top_eV": 1.43}, {"from": "5 Ta", "site_eV": 0.14, "jump_Å": 1.5, "through": "4 Ta", "top_eV": 0.89}, {"from": "5 Ta", "site_eV": 0.73, "jump_Å": 0.7, "through": "4 Ta", "rough_path's_top_eV": 0.98}, {"from": "5 Ta", "site_eV": 0.83, "jump_Å": 1.8, "through": "3 Ta", "top_eV": 1.18}, {"from": "1 Ru, 4 Ta", "site_eV": 0.48, "jump_Å": 2.3, "through": "1 Ru, 3 Ta", "converged_saddle_eV": 1.36}, {"from": "1 Ru, 3 Ta", "site_eV": 0.43, "jump_Å": 1.8, "through": "1 Ru, 3 Ta", "top_eV": 0.84}, {"from": "4 Ta", "site_eV": 0.45, "jump_Å": 0.9, "through": "4 Ta", "rough_path's_top_eV": 0.39}, {"from": "4 Ta", "site_eV": 0.42, "jump_Å": 1.4, "through": "1 Ru, 3 Ta", "top_eV": 1.06}]}}}, "cell 3": {"search": "On the potential, 220 starts, 100 shakes of the lower sites and 297 rough paths gave sites at 150 places over 1 Å apart, and 52 saddles. No saddles were found to join 10 of the paths that were refined, which count by their highest points. In its further search for the lowest site, 500 starts had the guest in a host atom's place, and that atom in a hole beside it.", "solution_energy_eV": {"r²SCAN": -3.47, "PBEsol": -3.38, "RPBE": -2.83}, "activation_energy_of_permeation_eV": {"r²SCAN": -1.73, "PBEsol": -1.65, "RPBE": -1.22}, "activation_energy_of_diffusion_eV": {"r²SCAN": 1.75, "PBEsol": 1.74, "RPBE": 1.6}, "r²SCAN": {"lowest_site": {"neighbours_Å": "Ta 2.04, Ta 2.10, Ta 2.11, Ta 2.13", "charge_e": -1.33, "cell's_moment_μB": {"with_the_guest": 0.0, "glass_alone": 0.0}, "wavenumbers_per_cm": "387, 419, 496", "partial_volume_Å³": 6.6, "estimated_change_at_a_relaxed_volume_eV": -0.07, "host's_largest_move_Å": "Ru 0.18", "without_the_guest": "the glass relaxes back", "atoms_near": "Ta -0.79 1.84 0.42; Ta -0.89 -1.46 1.22; Ta -0.91 -0.34 -1.87; Ta 2.04 0.50 -0.38; Ru 1.42 -2.34 -0.17; Ru 1.84 -0.32 2.20; Ru 1.11 2.66 -1.25; Ru -3.22 -0.64 0.16; Ru -1.68 -2.77 -0.86"}, "highest_saddle": {"neighbours_Å": "Ta 2.00, Ta 2.04, Ru 2.10", "charge_e": -1.25, "cell's_moment_μB": {"with_the_guest": 0.0, "glass_alone": 0.0}, "wavenumbers_per_cm": "218i, 469, 548", "partial_volume_Å³": 8.8, "estimated_change_at_a_relaxed_volume_eV": -0.1, "host's_largest_move_Å": "Ru 0.99", "without_the_guest": "the glass relaxes back", "atoms_near": "Ta -0.17 -1.67 1.10; Ta -1.77 0.89 0.49; Ru 1.44 -0.03 -1.53; Ta -1.08 -0.92 -2.24; Ta 2.48 -0.66 0.71; Ta 0.95 1.49 2.27; Ru -0.90 1.82 -2.14; Ru 0.16 3.27 -0.21; Ru 1.34 -3.03 -0.56; Ru -1.47 0.22 3.03"}, "total_energies_over_the_lowest_site's_on_the_searches'_settings_eV": {"an_even_sample_of_the_places": [["5 Ta", 0.23], ["2 Ru, 2 Ta", 0.94], ["1 Ru, 3 Ta", 1.16], ["5 Ta", 1.33], ["1 Ru, 3 Ta", 1.56], ["2 Ru, 3 Ta", 1.81], ["2 Ru, 3 Ta", 2.18], ["3 Ru, 3 Ta", 2.28], ["2 Ru, 3 Ta", 2.97], ["3 Ru, 2 Ta", 2.92]], "one_period_of_the_chain": [{"from": "1 Ru, 3 Ta", "site_eV": 1.38, "jump_Å": 1.7, "through": "1 Ru, 2 Ta", "converged_saddle_eV": 1.81}, {"from": "1 Ru, 4 Ta", "site_eV": 0.96, "jump_Å": 2.6, "through": "1 Ru, 2 Ta", "rough_path's_top_eV": 1.49}, {"from": "1 Ru, 4 Ta", "site_eV": 0.63, "jump_Å": 1.8, "through": "1 Ru, 3 Ta", "top_eV": 1.51}, {"from": "2 Ru, 3 Ta", "site_eV": 1.4, "jump_Å": 1.9, "through": "2 Ru, 3 Ta", "top_eV": 1.88}, {"from": "4 Ta", "site_eV": 0.69, "jump_Å": 1.2, "saddle": "none on the potential"}, {"from": "1 Ru, 3 Ta", "site_eV": 1.7, "jump_Å": 1.5, "through": "1 Ru, 3 Ta", "top_eV": 1.54}, {"from": "1 Ru, 3 Ta", "site_eV": 1.1, "jump_Å": 1.6, "through": "1 Ru, 3 Ta", "top_eV": 1.51}, {"from": "4 Ta", "site_eV": 0.42, "jump_Å": 3.2, "through": "3 Ta", "rough_path's_top_eV": 1.37}, {"from": "4 Ta", "site_eV": 0.09, "jump_Å": 2.2, "through": "3 Ta", "rough_path's_top_eV": 0.57}, {"from": "4 Ta", "site_eV": 0.49, "jump_Å": 1.8, "through": "3 Ta", "top_eV": 1.07}, {"from": "5 Ta", "site_eV": 0.23, "jump_Å": 1.6, "through": "1 Ru, 3 Ta", "top_eV": 0.99}, {"from": "1 Ru, 4 Ta", "site_eV": 0.61, "jump_Å": 1.2, "through": "5 Ta", "top_eV": 1.11}, {"from": "4 Ta", "site_eV": 1.08, "jump_Å": 1.0, "through": "4 Ta", "top_eV": 1.38}, {"from": "2 Ru, 3 Ta", "site_eV": 1.32, "jump_Å": 2.1, "through": "2 Ru, 2 Ta", "top_eV": 1.87}, {"from": "2 Ru, 3 Ta", "site_eV": 1.34, "jump_Å": 1.9, "through": "1 Ru, 2 Ta", "top_eV": 1.59}, {"from": "4 Ta", "site_eV": 0.1, "jump_Å": 1.7, "through": "1 Ru, 3 Ta", "top_eV": 0.55}, {"from": "1 Ru, 3 Ta", "site_eV": 0.43, "jump_Å": 1.1, "through": "3 Ta", "top_eV": 0.68}, {"from": "4 Ta", "site_eV": 0.54, "jump_Å": 1.2, "through": "4 Ta", "top_eV": 0.85}, {"from": "1 Ru, 4 Ta", "site_eV": 0.67, "jump_Å": 1.6, "through": "1 Ru, 3 Ta", "top_eV": 1.37}]}}}}, "run_times": ["r²SCAN relaxation of the glass alone, in VASP, 3 runs (100 atoms): 565 to 875 s each on 16 vCPUs (AMD EPYC, Intel Xeon).", "a map of the guest's sites and hops on the learned potential PET-MAD-S 1.6, 3 runs (101 atoms): 1,688 to 3,477 s each on 32 vCPUs (AMD EPYC).", "r²SCAN single points, relaxations and vibrations at the guest's sites, in VASP, 5 runs (101 atoms): 1,226 to 8,577 s each on 32 vCPUs (AMD EPYC, Intel Xeon).", "final r²SCAN single point without spin, in VASP, 9 runs (100 to 101 atoms): 1,303 to 2,473 s each on 32 vCPUs (AMD EPYC, Intel Xeon).", "final r²SCAN single point with spin, in VASP, 3 runs (100 atoms): 2,612 to 4,327 s each on 32 vCPUs (AMD EPYC, Intel Xeon).", "r²SCAN single points with and without spin, in VASP, 6 runs (101 atoms): 574 to 905 s each on 16 vCPUs (AMD EPYC, Intel Xeon).", "final PBEsol single point without spin, in VASP, 9 runs (100 to 101 atoms): 488 to 991 s each on 32 vCPUs (AMD EPYC, Intel Xeon).", "final RPBE single point without spin, in VASP, 9 runs (100 to 101 atoms): 581 to 981 s each on 32 vCPUs (AMD EPYC, Intel Xeon).", "r²SCAN relaxation of the glass with its guest taken out, in VASP, 6 runs (100 atoms): 618 to 1,039 s each on 16 vCPUs (AMD EPYC, Intel Xeon).", "r²SCAN single points, saddles and vibrations along the guest's chains of hops, in VASP, 3 runs (101 atoms): 3,941 to 10,551 s each on 32 vCPUs (AMD EPYC, Intel Xeon).", "the guest in the host's atoms' places, on the learned potential PET-MAD-S 1.6, 3 runs (101 atoms): 821 to 1,332 s each on 32 vCPUs (AMD EPYC).", "r²SCAN single points of the guest's gas or crystal, in VASP (2 atoms): 526 s on 16 vCPUs (AMD EPYC).", "PBEsol single points of the guest's gas or crystal, in VASP (2 atoms): 488 s on 16 vCPUs (AMD EPYC).", "RPBE single points of the guest's gas or crystal, in VASP (2 atoms): 416 s on 16 vCPUs (AMD EPYC)."]}